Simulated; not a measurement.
{"formula": "Bi2Se2S", "space_group": "R3m", "property": "effective masses", "method": {"name": "r²SCAN+rVV10 without spin–orbit coupling or phonons, as the bare bands' conductivity masses, averaged over each edge's carriers at 300 K", "program": "The DFT code and BoltzTraP2 26.3.1", "known_error": "In our tests on two lead chalcogenides, of whose gaps spin–orbit coupling takes much, masses without it were about four times the measured ones or more."}, "notes": ["A carrier's mass is the harmonic mean over directions.", "The distance to the next band is the least at one k-point, among the states within 0.1 eV of the edge.", "The remaining notes are on the crystal's structure and ground state.", "The ground state's two gaps alone don't show whether spin–orbit coupling has inverted the bands.", "Without spin–orbit coupling, the gap in r²SCAN+rVV10 of a compound of Pb, Bi or Po can be far wider than the real one, as it is in PbTe and Bi₂Te₃.", "With spin–orbit coupling a gap in r²SCAN+rVV10 is usually too narrow, unless the bands are inverted, so it needn't be nearer the real one than the gap without."], "caution": "Some of these results are doubtful; see the notes after them.", "structure": {"cell": {"a": 4.104, "c": 28.899}, "sites": [["Bi", "3a", 0, 0, 0], ["Bi", "3a", 0, 0, 0.1981], ["Se", "3a", 0, 0, 0.3876], ["Se", "3a", 0, 0, 0.5985], ["S", "3a", 0, 0, 0.8168]], "relaxed_in": "r²SCAN+rVV10", "starting_structure": "a calculated one from the Open Quantum Materials Database"}, "values": {"electron_mass_mₑ": 0.22, "electron_masses_by_direction_mₑ": {"in the ab plane": 0.15, "along c": 2.1}, "electron_density_of_states_mass_mₑ": 0.32, "effective_density_of_conduction_states_at_300_K_per_cm3": 4.6e+18, "conduction_bottom_at": "Γ", "distance_to_the_next_conduction_band_eV": 0.98, "hole_mass_mₑ": 0.68, "hole_masses_by_direction_mₑ": {"in the ab plane": 0.53, "along c": 1.5}, "hole_density_of_states_mass_mₑ": 0.75, "effective_density_of_valence_states_at_300_K_per_cm3": 1.6e+19, "valence_top_at": "Γ", "distance_to_the_next_valence_band_eV": 0.47}, "ground_state": {"method": "r²SCAN+rVV10", "program": "dft", "energy_above_hull_meV_per_atom": 23, "magnetic_order": "none"}, "notes_on_the_results": {"notes": ["Spin–orbit coupling, which is left out, takes much of HSE06's gap, so the real masses may be far from these, and even several times lighter.", "Spin–orbit coupling may invert these bands, which would make these masses false.", "The remaining notes are on the crystal's structure and ground state.", "The crystal lies 23 meV per atom above another structure of this formula, one built by analogy with a form of Bi₂Te₂S, in space group R-3m."]}, "run_times": {"this_property": ["r²SCAN+rVV10 single point with band energies, 2 runs (5 atoms, 200 k-points): 16 s (bands at 49 k-points) and 20 s (bands at 92 k-points) on 4 vCPUs (AMD EPYC).", "r²SCAN+rVV10 single point with band energies, 4 runs (5 atoms, 200 k-points): from 8 s (bands at 259 k-points) to 11 s (bands at 320 k-points) on 16 vCPUs (AMD EPYC), summing to 38 s.", "BoltzTraP2, band interpolation and Boltzmann transport (5 atoms, 3 bands, 601 irreducible k-points): 30 s on 4 vCPUs (AMD EPYC).", "Together these used 15 vCPU-minutes."]}}